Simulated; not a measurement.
{"material": "amorphous Ta₈₇Hf₁₃ oxide", "family": "optical oxide films and glasses", "design": {"base": "Ta", "second": "Hf", "second_percent": 13, "third": null, "third_percent": 0, "fourth": null, "fourth_percent": 0}, "nominal_atomic_percent": {"Hf": 3.78, "O": 70.89, "Ta": 25.33}, "method": "One cell of this glass, which learned potentials quenched from the melt and DFT then relaxed. One cell's values scatter about the glass's. Springs kept the hot anions from pairing. So fast a quench leaves more disorder than a real glass has, and the composition may really crystallise or unmix. VASP then calculated the cells in r²SCAN+rVV10 at one k-point, without spin. A cell counts as relaxed if no force is over 0.15 eV/Å. A learned potential proposes how the ions follow a strain or a field, and directions in which it slides are pinned. That can leave one cell's modulus a fifth too high. The moduli are Voigt's averages, an upper bound. Neighbours are counted within 1.32 times the cation's usual distance to its three nearest anions, and their means are over the cations. The mean bond length averages each kind of bond's median. The formation energy is from the elements' crystals and molecules, whose runs had their own cutoff and k-meshes, with no correction. The electrons' responses are plain r²SCAN's. The spectrum is of independent electrons on a finer mesh, with the empty bands raised by HSE06's shift. Tauc's line is fitted where α is 30,000 to 200,000 per cm, and no gap is given where it ends well below the cells' lowest transitions. The index is at 633 nm, from ε∞ in a finite field, with that spectrum's dispersion.", "check_against_measurements": {"summary": "Against measurements on dense films and bulk glasses of oxides and oxynitrides, this method's mean error, and its root-mean-square error in a change, were: density 1% low and 5% (45 cases); Young's modulus 18% low and 21% (29 cases); index 1% high and 3% (34 cases); dielectric constant κ 3% low and 37% (76 cases); Tauc gap 13% low and 23% (31 cases, and 1 with no value). Over amorphous materials of all sorts, they were 1% high and 2% for 50 bond lengths, and 1% high and 13% for 53 coordination numbers. No formation energy or thermal conductivity was compared.", "properties": {"density": {"bar": "met", "least_change_taken_as_resolved": "12%"}, "Young's modulus": {"bar": "missed, with an error in a change of 21% (23% among films), against a bar of 11% and 64% for predicting no change", "least_change_taken_as_resolved": "26%"}, "refractive index": {"bar": "missed, with an error in a change of 4.1% among films, against a bar of 3.5% and 19% for predicting no change", "least_change_taken_as_resolved": "7%"}, "dielectric constant κ": {"bar": "missed, with an error in a change of 37% (45% among films), against a bar of 15% and 90% for predicting no change", "least_change_taken_as_resolved": "57%"}, "Tauc gap": {"bar": "missed, with an error in a change of 23%, against a bar of 9% and 39% for predicting no change", "least_change_taken_as_resolved": "26%"}, "mean bond length": {"bar": "missed, with an error in a change of 2.7% among films, against a bar of 2% and 22% for predicting no change", "least_change_taken_as_resolved": "4%"}, "mean coordination number": {"bar": "missed, with an error in a change of 13% (15% among films), against a bar of 10% and 69% for predicting no change", "least_change_taken_as_resolved": "17%"}}}, "atoms_in_the_cell": {"Hf": 3, "O": 71, "Ta": 26}, "density_g_per_cm3": 7.69, "youngs_modulus_gpa": 83.578, "mean_coordination": 5.724, "mean_bond_length_angstrom": 1.98, "formation_energy_ev_per_atom": -3.08, "bulk_modulus_gpa": 68.831, "shear_modulus_gpa": 32.204, "failures": [], "structure_from_the_learned_potential": {"cubic_cell_side_angstrom": 11.172, "positions_angstrom": {"Hf": [[4.534, 6.302, 2.281], [2.13, 5.267, 4.387], [4.09, 6.441, 9.804]], "O": [[5.199, 9.015, 7.345], [2.191, 1.24, 8.149], [3.265, 7.319, 8.066], [8.181, 2.683, 4.668], [0.715, 6.354, 3.178], [2.376, 3.194, 4.586], [6.278, 1.754, 3.427], [3.827, 6.41, 4.16], [5.057, 10.546, 3.653], [9.417, 7.557, 2.645], [0.36, 2.042, 6.176], [1.64, 3.796, 7.417], [5.887, 4.153, 5.073], [0.496, 4.694, 0.739], [6.099, 7.49, 2.894], [3.44, 5.257, 6.194], [8.505, 6.904, 7.451], [0.505, 10.485, 6.588], [11.158, 4.806, 5.246], [4.284, 2.768, 6.892], [2.993, 7.644, 1.773], [2.712, 5.074, 2.297], [9.837, 7.766, 9.923], [8.115, 5.557, 4.257], [9.17, 3.825, 10.225], [10.832, 5.333, 8.146], [9.427, 3.091, 7.564], [2.405, 5.887, 10.863], [4.318, 11.032, 8.382], [8.949, 0.485, 5.815], [0.266, 0.39, 11.019], [1.807, 7.015, 5.578], [7.167, 8.33, 5.446], [6.348, 10.161, 9.899], [1.821, 10.044, 9.16], [6.925, 1.366, 8.443], [10.399, 7.383, 5.264], [6.934, 3.945, 7.704], [10.003, 2.234, 1.177], [9.245, 5.995, 0.6], [8.966, 1.24, 9.846], [7.754, 0.577, 1.198], [7.472, 10.555, 3.595], [0.219, 8.176, 7.515], [2.865, 0.147, 2.929], [9.571, 9.905, 0.767], [2.737, 9.217, 6.44], [10.626, 9.821, 4.491], [7.63, 9.579, 7.757], [7.598, 8.125, 0.359], [5.602, 4.551, 2.453], [9.979, 4.564, 2.812], [6.208, 7.394, 9.207], [0.233, 1.147, 3.686], [7.705, 3.691, 1.676], [5.296, 1.694, 1.021], [3.202, 0.366, 11.103], [4.596, 4.93, 8.695], [4.206, 4.145, 0.222], [4.539, 8.629, 4.891], [1.841, 2.71, 10.265], [1.87, 9.205, 4.093], [5.62, 9.793, 1.309], [2.698, 0.741, 5.33], [2.072, 2.564, 1.79], [5.573, 6.48, 6.612], [0.285, 7.857, 0.794], [6.157, 0.346, 6.107], [4.064, 8.606, 10.034], [5.154, 6.825, 0.358], [6.667, 3.41, 10.287]], "Ta": [[10.745, 0.32, 5.363], [6.225, 10.877, 8.095], [1.517, 6.651, 1.399], [1.859, 0.649, 10.051], [0.616, 8.696, 5.633], [11.018, 3.864, 6.851], [9.6, 0.653, 0.29], [3.705, 7.194, 6.12], [3.313, 10.229, 4.537], [9.664, 4.225, 0.939], [6.815, 7.87, 7.462], [1.969, 1.691, 3.408], [6.158, 0.322, 2.02], [2.248, 3.891, 0.405], [5.273, 4.44, 6.987], [5.931, 8.669, 10.954], [9.483, 8.016, 0.712], [9.917, 6.219, 3.836], [7.349, 0.901, 4.841], [5.906, 3.431, 0.762], [6.263, 8.927, 4.007], [2.498, 2.24, 6.699], [7.17, 4.02, 3.764], [8.11, 2.881, 8.957], [3.352, 9.39, 8.386], [10.158, 7.058, 8.277]]}}, "structure_relaxed_by_dft": {"cubic_cell_side_angstrom": 11.125, "positions_angstrom": {"Hf": [[4.55, 6.273, 2.278], [2.143, 5.246, 4.386], [4.085, 6.382, 9.74]], "O": [[5.131, 8.904, 7.28], [2.158, 1.239, 8.146], [3.238, 7.256, 8.02], [8.219, 2.662, 4.596], [0.69, 6.329, 3.182], [2.358, 3.18, 4.573], [6.247, 1.77, 3.402], [3.837, 6.389, 4.149], [5.081, 10.538, 3.645], [9.361, 7.531, 2.664], [0.368, 2.033, 6.123], [1.653, 3.786, 7.37], [5.947, 4.098, 5.034], [0.464, 4.692, 0.798], [6.131, 7.418, 2.874], [3.447, 5.208, 6.145], [8.476, 6.865, 7.455], [0.541, 10.472, 6.524], [11.094, 4.797, 5.208], [4.282, 2.704, 6.835], [3.009, 7.647, 1.816], [2.705, 5.071, 2.293], [9.874, 7.714, 9.889], [8.071, 5.628, 4.402], [9.102, 3.824, 10.198], [10.82, 5.322, 8.114], [9.416, 3.048, 7.549], [2.358, 5.908, 10.826], [4.255, 10.956, 8.287], [8.883, 0.469, 5.821], [0.279, 0.396, 11.041], [1.825, 6.988, 5.559], [7.135, 8.321, 5.424], [6.246, 10.132, 9.853], [1.764, 9.996, 9.141], [6.911, 1.335, 8.377], [10.34, 7.348, 5.358], [6.914, 3.915, 7.672], [9.949, 2.237, 1.208], [9.196, 5.988, 0.617], [8.959, 1.225, 9.791], [7.664, 0.654, 1.147], [7.483, 10.544, 3.555], [0.322, 8.192, 7.516], [2.888, 0.136, 2.881], [9.483, 9.876, 0.786], [2.738, 9.174, 6.377], [10.547, 9.758, 4.472], [7.579, 9.518, 7.735], [7.582, 8.098, 0.256], [5.611, 4.534, 2.467], [9.746, 4.545, 2.859], [6.12, 7.317, 9.152], [0.225, 1.124, 3.635], [7.66, 3.689, 1.637], [5.138, 1.714, 1.053], [3.228, 0.306, 11.058], [4.592, 4.884, 8.623], [4.181, 4.216, 0.213], [4.543, 8.596, 4.808], [1.827, 2.705, 10.247], [1.853, 9.153, 4.046], [5.641, 9.71, 1.362], [2.697, 0.728, 5.286], [2.081, 2.577, 1.788], [5.573, 6.421, 6.534], [0.295, 7.896, 0.83], [6.101, 0.308, 6.062], [4.018, 8.563, 9.996], [5.126, 6.8, 0.36], [6.613, 3.302, 10.253]], "Ta": [[10.67, 0.317, 5.311], [6.17, 10.812, 8.029], [1.523, 6.676, 1.416], [1.857, 0.64, 10.048], [0.637, 8.661, 5.612], [10.975, 3.853, 6.821], [9.545, 0.648, 0.307], [3.746, 7.193, 6.08], [3.313, 10.175, 4.481], [9.603, 4.195, 0.933], [6.788, 7.796, 7.423], [1.969, 1.671, 3.388], [6.08, 0.363, 1.995], [2.223, 3.918, 0.417], [5.243, 4.38, 6.896], [5.876, 8.629, 10.917], [9.444, 7.969, 0.715], [9.866, 6.206, 3.886], [7.307, 0.907, 4.809], [5.846, 3.421, 0.77], [6.289, 8.901, 3.944], [2.474, 2.203, 6.669], [7.271, 4.056, 3.723], [8.054, 2.854, 8.908], [3.286, 9.32, 8.356], [10.171, 7.057, 8.216]]}}, "run_times": ["melt and quench on the learned potential PET-MAD-S 1.6 (with VASP's single points, to correct its pressure), 6 runs (100 to 103 atoms): 5,307 to 13,793 s each on 4 vCPUs (AMD EPYC).", "r²SCAN+rVV10 relaxation in VASP, 6 runs (100 to 103 atoms): 647 to 2,402 s each on 16 vCPUs (AMD EPYC, Intel Xeon).", "r²SCAN response to a field in VASP, 4 runs (103 atoms): 2,523 to 3,669 s each on 16 vCPUs (AMD EPYC).", "r²SCAN+rVV10 force constants in VASP, 4 runs (103 atoms): 823 to 1,064 s each on 16 vCPUs (AMD EPYC).", "r²SCAN+rVV10 elastic constants in VASP, 6 runs (100 to 103 atoms): 1,241 to 3,061 s each on 16 vCPUs (AMD EPYC, Intel Xeon).", "HSE06 levels in VASP, 4 runs (103 atoms): 302 to 491 s each on 16 vCPUs (AMD EPYC).", "r²SCAN optical spectrum in VASP, 4 runs (103 atoms): 450 to 1,815 s each on 16 vCPUs (AMD EPYC).", "r²SCAN response to a field in VASP (again, by damped steps, as the Born charges had missed their sum rule) (103 atoms): 6,107 s on 16 vCPUs (AMD EPYC)."]}